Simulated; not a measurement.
{"material": "amorphous Si₆₅Ge₂₄Zr₁₁ oxide", "family": "silicate glasses and oxynitrides", "design": {"base": "Si", "second": "Zr", "second_percent": 11, "third": "Ge", "third_percent": 24, "fourth": null, "fourth_percent": 0, "nitrogen": 0}, "nominal_atomic_percent": {"Ge": 8.0, "O": 66.67, "Si": 21.67, "Zr": 3.67}, "method": "One cell of this glass, which learned potentials quenched from the melt and DFT then relaxed. One cell's values scatter about the glass's. Springs kept the hot anions from pairing. So fast a quench leaves more disorder than a real glass has, and the composition may really crystallise or unmix. VASP then calculated the cells in r²SCAN+rVV10 at one k-point, without spin. A cell counts as relaxed if no force is over 0.15 eV/Å. A learned potential proposes how the ions follow a strain or a field, and directions in which it slides are pinned. That can leave one cell's modulus a fifth too high. The moduli are Voigt's averages, an upper bound. Neighbours are counted within 1.32 times the cation's usual distance to its three nearest anions, and their means are over the cations. The mean bond length averages each kind of bond's median. The formation energy is from the elements' crystals and molecules, whose runs had their own cutoff and k-meshes, with no correction. The electrons' responses are plain r²SCAN's. The spectrum is of independent electrons on a finer mesh, with the empty bands raised by HSE06's shift. Tauc's line is fitted where α is 30,000 to 200,000 per cm, and no gap is given where it ends well below the cells' lowest transitions. The index is at 633 nm, from ε∞ in a finite field, with that spectrum's dispersion.", "check_against_measurements": {"summary": "Against measurements on dense films and bulk glasses of oxides and oxynitrides, this method's mean error, and its root-mean-square error in a change, were: density 1% low and 5% (45 cases); Young's modulus 18% low and 21% (29 cases); index 1% high and 3% (34 cases); dielectric constant κ 3% low and 37% (76 cases); Tauc gap 13% low and 23% (31 cases, and 1 with no value). Over amorphous materials of all sorts, they were 1% high and 2% for 50 bond lengths, and 1% high and 13% for 53 coordination numbers. No formation energy or thermal conductivity was compared.", "properties": {"density": {"bar": "met", "least_change_taken_as_resolved": "12%"}, "Young's modulus": {"bar": "missed, with an error in a change of 21% (23% among films), against a bar of 11% and 64% for predicting no change", "least_change_taken_as_resolved": "26%"}, "refractive index": {"bar": "missed, with an error in a change of 4.1% among films, against a bar of 3.5% and 19% for predicting no change", "least_change_taken_as_resolved": "7%"}, "dielectric constant κ": {"bar": "missed, with an error in a change of 37% (45% among films), against a bar of 15% and 90% for predicting no change", "least_change_taken_as_resolved": "57%"}, "Tauc gap": {"bar": "missed, with an error in a change of 23%, against a bar of 9% and 39% for predicting no change", "least_change_taken_as_resolved": "26%"}, "mean bond length": {"bar": "missed, with an error in a change of 2.7% among films, against a bar of 2% and 22% for predicting no change", "least_change_taken_as_resolved": "4%"}, "mean coordination number": {"bar": "missed, with an error in a change of 13% (15% among films), against a bar of 10% and 69% for predicting no change", "least_change_taken_as_resolved": "17%"}}}, "atoms_in_the_cell": {"Ge": 8, "O": 68, "Si": 22, "Zr": 4}, "density_g_per_cm3": 2.642, "youngs_modulus_gpa": 55.452, "mean_coordination": 4.118, "mean_bond_length_angstrom": 1.708, "formation_energy_ev_per_atom": -2.718, "bulk_modulus_gpa": 38.374, "shear_modulus_gpa": 22.02, "failures": [], "structure_from_the_learned_potential": {"cubic_cell_side_angstrom": 11.881, "positions_angstrom": {"Ge": [[3.52, 3.348, 5.112], [8.026, 5.43, 2.97], [6.591, 2.935, 5.815], [11.584, 6.928, 9.012], [6.639, 0.656, 7.67], [0.28, 2.483, 2.917], [5.715, 5.919, 5.148], [2.08, 8.616, 10.06]], "O": [[7.933, 4.049, 5.839], [4.395, 9.153, 6.479], [6.491, 11.005, 11.535], [5.287, 11.544, 7.19], [10.392, 2.691, 11.364], [3.64, 4.785, 8.068], [8.002, 5.039, 8.322], [2.395, 4.598, 4.617], [0.163, 9.743, 6.466], [6.455, 8.466, 11.827], [1.78, 3.294, 9.106], [0.999, 11.767, 11.834], [9.278, 7.689, 11.543], [2.659, 10.865, 2.604], [7.42, 1.015, 2.319], [4.046, 0.936, 1.293], [10.733, 10.028, 11.27], [7.468, 10.208, 1.885], [6.333, 2.363, 7.454], [11.743, 5.626, 4.922], [8.054, 2.806, 0.524], [10.465, 8.234, 9.335], [1.739, 2.47, 2.027], [6.386, 1.767, 4.649], [4.255, 6.779, 5.279], [11.436, 5.295, 9.461], [5.872, 2.996, 2.066], [8.757, 0.595, 11.089], [5.198, 6.578, 9.254], [5.125, 11.269, 3.575], [3.624, 2.075, 4.022], [8.022, 0.25, 6.675], [4.851, 9.749, 1.509], [6.067, 9.386, 8.503], [8.231, 3.694, 2.956], [2.156, 8.184, 5.87], [8.47, 9.924, 10.176], [0.157, 0.675, 2.862], [1.147, 4.353, 6.844], [1.272, 9.188, 11.466], [9.692, 11.619, 2.165], [1.316, 7.0, 9.958], [6.886, 9.797, 6.027], [8.19, 2.982, 9.884], [0.292, 7.276, 7.413], [11.845, 10.174, 1.711], [10.892, 3.3, 2.037], [10.09, 5.217, 0.363], [9.467, 10.013, 6.18], [7.027, 0.242, 9.285], [0.271, 3.046, 4.581], [9.551, 6.051, 6.438], [5.176, 4.168, 5.44], [6.855, 6.351, 6.385], [7.866, 5.522, 10.811], [10.682, 8.006, 4.99], [3.85, 8.922, 3.864], [5.824, 4.175, 9.685], [0.592, 4.179, 0.101], [11.056, 10.485, 4.169], [6.46, 5.938, 3.599], [9.372, 6.089, 3.829], [1.805, 9.221, 8.433], [3.405, 5.112, 10.616], [3.111, 2.68, 6.68], [7.959, 6.235, 1.443], [3.733, 8.774, 10.43], [8.189, 11.194, 4.211]], "Si": [[3.671, 8.302, 5.326], [4.51, 5.13, 9.438], [8.859, 2.211, 11.148], [7.714, 11.355, 10.514], [7.437, 4.41, 9.702], [11.139, 11.188, 2.744], [5.646, 9.954, 7.056], [8.12, 5.381, 6.777], [8.814, 6.175, 0.077], [7.415, 2.67, 1.978], [10.946, 3.844, 0.496], [6.304, 9.83, 0.803], [9.723, 8.958, 10.614], [8.158, 11.46, 2.64], [0.271, 10.343, 0.115], [10.35, 6.44, 5.056], [4.111, 10.219, 2.899], [8.125, 10.795, 5.755], [1.15, 8.621, 7.06], [2.412, 3.741, 7.703], [10.814, 9.548, 5.443], [0.875, 4.425, 5.242]], "Zr": [[5.117, 1.314, 2.957], [1.419, 4.801, 10.357], [2.175, 0.561, 1.482], [5.564, 8.305, 10.048]]}}, "structure_relaxed_by_dft": {"cubic_cell_side_angstrom": 11.857, "positions_angstrom": {"Ge": [[3.505, 3.332, 5.102], [8.01, 5.418, 2.971], [6.582, 2.931, 5.794], [11.563, 6.898, 8.992], [6.605, 0.661, 7.661], [0.289, 2.483, 2.914], [5.694, 5.911, 5.148], [2.102, 8.587, 10.039]], "O": [[7.916, 4.06, 5.806], [4.375, 9.123, 6.476], [6.452, 10.957, 11.503], [5.252, 11.521, 7.185], [10.377, 2.673, 11.353], [3.627, 4.785, 8.052], [7.995, 5.025, 8.3], [2.396, 4.595, 4.599], [0.152, 9.736, 6.477], [6.464, 8.415, 11.83], [1.788, 3.265, 9.102], [0.993, 11.759, 11.788], [9.261, 7.676, 11.527], [2.646, 10.863, 2.598], [7.406, 1.015, 2.297], [4.064, 0.922, 1.266], [10.714, 10.007, 11.245], [7.452, 10.189, 1.879], [6.311, 2.372, 7.438], [11.724, 5.623, 4.904], [8.028, 2.817, 0.518], [10.445, 8.211, 9.316], [1.751, 2.479, 2.016], [6.392, 1.754, 4.631], [4.227, 6.758, 5.276], [11.414, 5.263, 9.453], [5.857, 3.002, 2.077], [8.721, 0.586, 11.084], [5.202, 6.568, 9.212], [5.124, 11.243, 3.565], [3.597, 2.049, 4.013], [7.993, 0.253, 6.674], [4.833, 9.717, 1.508], [6.078, 9.372, 8.482], [8.223, 3.68, 2.961], [2.129, 8.171, 5.845], [8.444, 9.9, 10.155], [0.165, 0.681, 2.857], [1.155, 4.346, 6.836], [1.289, 9.175, 11.44], [9.681, 11.597, 2.156], [1.322, 6.98, 9.937], [6.855, 9.785, 5.995], [8.183, 2.973, 9.86], [0.285, 7.25, 7.391], [11.838, 10.158, 1.702], [10.86, 3.289, 2.045], [10.051, 5.201, 0.367], [9.439, 9.998, 6.168], [6.989, 0.248, 9.278], [0.284, 3.039, 4.58], [9.538, 6.054, 6.426], [5.163, 4.155, 5.427], [6.836, 6.352, 6.384], [7.836, 5.526, 10.779], [10.671, 8.004, 4.972], [3.837, 8.907, 3.86], [5.81, 4.16, 9.659], [0.594, 4.181, 0.129], [11.046, 10.475, 4.163], [6.444, 5.918, 3.601], [9.359, 6.086, 3.814], [1.814, 9.19, 8.414], [3.404, 5.117, 10.602], [3.111, 2.66, 6.674], [7.924, 6.222, 1.443], [3.761, 8.756, 10.401], [8.171, 11.191, 4.202]], "Si": [[3.648, 8.281, 5.318], [4.504, 5.123, 9.418], [8.841, 2.204, 11.127], [7.68, 11.328, 10.495], [7.422, 4.398, 9.676], [11.13, 11.171, 2.737], [5.625, 9.933, 7.04], [8.107, 5.382, 6.761], [8.781, 6.167, 0.077], [7.401, 2.671, 1.974], [10.921, 3.839, 0.504], [6.286, 9.79, 0.808], [9.703, 8.938, 10.59], [8.146, 11.441, 2.63], [0.277, 10.325, 0.104], [10.336, 6.439, 5.044], [4.095, 10.199, 2.894], [8.101, 10.781, 5.743], [1.14, 8.601, 7.046], [2.412, 3.722, 7.697], [10.792, 9.542, 5.438], [0.879, 4.426, 5.236]], "Zr": [[5.104, 1.313, 2.948], [1.425, 4.776, 10.351], [2.185, 0.575, 1.451], [5.599, 8.277, 10.028]]}}, "run_times": ["melt and quench on the learned potential PET-MAD-S 1.6 (with VASP's single points, to correct its pressure), 6 runs (99 to 102 atoms): 7,019 to 9,919 s each on 4 vCPUs (AMD EPYC).", "r²SCAN+rVV10 relaxation in VASP, 6 runs (99 to 102 atoms): 550 to 1,541 s each on 16 vCPUs (AMD EPYC, Intel Xeon).", "r²SCAN response to a field in VASP, 4 runs (99 to 102 atoms): 1,474 to 3,152 s each on 16 vCPUs (AMD EPYC).", "r²SCAN+rVV10 force constants in VASP, 4 runs (99 to 102 atoms): 1,177 to 1,737 s each on 16 vCPUs (AMD EPYC).", "r²SCAN+rVV10 elastic constants in VASP, 6 runs (99 to 102 atoms): 1,809 to 3,466 s each on 16 vCPUs (AMD EPYC).", "HSE06 levels in VASP, 4 runs (99 to 102 atoms): 180 to 354 s each on 16 vCPUs (AMD EPYC).", "r²SCAN optical spectrum in VASP, 4 runs (99 to 102 atoms): 574 to 1,047 s each on 16 vCPUs (AMD EPYC, Intel Xeon).", "r²SCAN response to a field in VASP (again, by damped steps, as the Born charges had missed their sum rule) (99 atoms): 2,205 s on 16 vCPUs (AMD EPYC)."]}